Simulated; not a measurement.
{"formula": "Pd6InSn", "space_group": "P4/mmm", "property": "orbital make-up of the electronic states", "method": {"name": "r²SCAN, with Löwdin's projections of the states", "program": "our DFT code", "known_error": "In our tests on 61 crystals, our DFT code and VASP agreed within 0.05 eV on a centre and 1 point on a share nine times in ten, but another choice of orbitals often changes a share by 10 to 60% of itself, and typically moves a centre by 0.1 eV, or by 0.3 for an early metal's d and 0.7 for a metal's p."}, "notes": ["Our DFT code projects the states on free atoms' orbitals, made orthogonal by Löwdin's method, and our own script averages over energy, so counts and shares are approximate.", "A shell's centre is the mean energy of the middle 80% of its filled states, over all its element's atoms, and its marks are the means around their 10% and 90% points. Its count includes its share of the bonds, so a formally empty shell has one too.", "Energies are from the Fermi level, and states are counted down to −12 eV, or −17 for In 5s, In 5p, Sn 5s and Sn 5p. A shell may have gaps between its marks, so its centre is a mean and needn't be a level. Weight in a distant band can pull a mark far out, and the centre too.", "Densities of states are of both spins, and are converged to about 5%, except beside narrow peaks and in dips. Those at the Fermi level are averaged over about 0.1 eV, so beside a steep edge they take in its tail.", "The rest of the states lies in shells that aren't named, such as most elements' outer s, or in no orbital, as between the atoms. Most metals' empty p shells aren't projected on, so their neighbours' counts and shares take in part of that weight.", "These states are calculated without spin–orbit coupling, which would split In 5p and Sn 5p."], "values": {"filled_shells": {"Pd 4d": {"electrons_per_atom": 9.4, "centre_eV": -2.54, "lower_mark_eV": -4.4, "upper_mark_eV": -0.8}, "In 5s": {"electrons_per_atom": 1.1, "centre_eV": -5.86, "lower_mark_eV": -7.6, "upper_mark_eV": -0.6}, "In 5p": {"electrons_per_atom": 1.9, "centre_eV": -3.59, "lower_mark_eV": -5.7, "upper_mark_eV": -1.2}, "Sn 5s": {"electrons_per_atom": 1.4, "centre_eV": -7.53, "lower_mark_eV": -9.4, "upper_mark_eV": -0.7}, "Sn 5p": {"electrons_per_atom": 2.3, "centre_eV": -4.19, "lower_mark_eV": -5.7, "upper_mark_eV": -1.5}}, "states_at_the_fermi_level_per_eV_per_atom": 0.63, "mean_states_per_eV_per_atom_in_ranges_from_the_fermi_level": {"−1.5 to 0 eV": 1.28, "−0.3 to 0 eV": 0.91, "0 to 0.3 eV": 0.34, "0 to 1.5 eV": 0.27}, "shares_at_the_fermi_level_percent": {"Pd 4d": 74, "Sn 5p": 5, "In 5s": 4, "In 5p": 4, "Sn 5s": 3, "the rest": 11}, "states_at_the_fermi_level_per_eV_per_atom_of_its_element": {"Pd 4d": 0.62, "In 5s": 0.19, "In 5p": 0.18, "Sn 5s": 0.16, "Sn 5p": 0.23}}, "structure": {"cell": {"a": 4.001, "c": 7.998}, "sites": [["Pd", "1a", 0, 0, 0], ["Pd", "1b", 0, 0, 0.5], ["Pd", "4i", 0, 0.5, 0.2518], ["In", "1c", 0.5, 0.5, 0], ["Sn", "1d", 0.5, 0.5, 0.5]], "relaxed_in": "r²SCAN", "starting_structure": "a calculated one from the Alexandria database"}, "ground_state": {"method": "r²SCAN", "program": "our DFT code", "energy_above_hull_meV_per_atom": 17, "magnetic_order": "none"}, "notes_on_the_results": {"notes": ["Within 1.5 eV of the Fermi level the density of states, per eV and atom and averaged over about 0.1 eV, is highest (2.35) at the lower end of that range. Within 1.5 eV of the Fermi level it is lowest (0.093) at +0.65 eV."]}, "run_times": {"this_property": ["Our DFT code, r²SCAN single point with density of states (8 atoms, 405 k-points, 2,304-point k-mesh for the density of states): 17 s on 16 vCPUs (AMD EPYC)."]}}